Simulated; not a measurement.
{"formula": "Cu2ZnSbS4", "space_group": "I-42m", "property": "orbital make-up of the electronic states", "method": {"name": "r²SCAN, with Löwdin's projections of the states", "program": "our DFT code", "known_error": "In our tests on 61 crystals, our DFT code and VASP agreed within 0.05 eV on a centre and 1 point on a share nine times in ten, but another choice of orbitals often changes a share by 10 to 60% of itself, and typically moves a centre by 0.1 eV, or by 0.3 for an early metal's d and 0.7 for a metal's p."}, "notes": ["Our DFT code projects the states on free atoms' orbitals, made orthogonal by Löwdin's method, and our own script averages over energy, so counts and shares are approximate.", "A shell's centre is the mean energy of the middle 80% of its filled states, over all its element's atoms, and its marks are the means around their 10% and 90% points. Its count includes its share of the bonds, so a formally empty shell has one too.", "In our tests against measurement (in arXiv:1505.05245 and arXiv:2007.11150), r²SCAN put the d states of Zn and Cd 1.6 to 3.2 eV too high.", "Energies are from the Fermi level, and states are counted down to −12 eV, or −17 for Zn 3d, Sb 5s, Sb 5p and S 3p. A shell may have gaps between its marks, so its centre is a mean and needn't be a level. Weight in a distant band can pull a mark far out, and the centre too.", "Densities of states are of both spins, and are converged to about 5%, except beside narrow peaks and in dips. Those at the Fermi level are averaged over about 0.1 eV, so beside a steep edge they take in its tail.", "The rest of the states lies in shells that aren't named, such as most elements' outer s, or in no orbital, as between the atoms. Most metals' empty p shells aren't projected on, so their neighbours' counts and shares take in part of that weight.", "These states are calculated without spin–orbit coupling, which would split Sb 5p."], "values": {"filled_shells": {"Cu 3d": {"electrons_per_atom": 9.7, "centre_eV": -2.26, "lower_mark_eV": -4.2, "upper_mark_eV": -1.1}, "Zn 3d": {"electrons_per_atom": 10.0, "centre_eV": -7.48, "lower_mark_eV": -7.6, "upper_mark_eV": -6.6}, "Sb 5s": {"electrons_per_atom": 1.8, "centre_eV": -9.56, "lower_mark_eV": -14.8, "upper_mark_eV": -1.4}, "Sb 5p": {"electrons_per_atom": 2.4, "centre_eV": null, "lower_mark_eV": null, "upper_mark_eV": -2.0}, "S 3p": {"electrons_per_atom": 4.9, "centre_eV": -4.16, "lower_mark_eV": -6.6, "upper_mark_eV": -1.1}}, "states_at_the_fermi_level_per_eV_per_atom": 0.41, "mean_states_per_eV_per_atom_in_ranges_from_the_fermi_level": {"−1.5 to 0 eV": 0.63, "−0.3 to 0 eV": 0.31, "0 to 0.3 eV": 0.4, "0 to 1.5 eV": 0.11}, "shares_at_the_fermi_level_percent": {"S 3p": 61, "Cu 3d": 18, "Sb 5s": 14, "Sb 5p": 1, "the rest": 5}, "states_at_the_fermi_level_per_eV_per_atom_of_its_element": {"Cu 3d": 0.3, "Zn 3d": 0.016, "Sb 5s": 0.47, "Sb 5p": 0.048, "S 3p": 0.5}}, "structure": {"cell": {"a": 5.49, "c": 10.847}, "sites": [["Cu", "4d", 0, 0.5, 0.25], ["Zn", "2a", 0, 0, 0], ["Sb", "2b", 0, 0, 0.5], ["S", "8i", 0.2323, 0.2323, 0.1373]], "relaxed_in": "r²SCAN", "starting_structure": "a calculated one from the Open Quantum Materials Database"}, "ground_state": {"method": "r²SCAN", "program": "our DFT code", "energy_above_hull_meV_per_atom": 101, "magnetic_order": "none"}, "notes_on_the_results": {"notes": ["Part of Sb 5p lies far down, among the s bands, which pull its lower mark down to −13.4 eV, and can pull its centre too, which comes out at −5.71 eV, so neither is given as a value.", "Within 1.5 eV of the Fermi level the density of states, per eV and atom and averaged over about 0.1 eV, is highest (1.14) at the lower end of that range. Unaveraged, it is under 0.002, as in a gap or a very light band, from about +0.37 to +1.07 eV."]}, "run_times": {"this_property": ["Our DFT code, r²SCAN single point with density of states (8 atoms, 7×7×7 k-mesh, 14×14×14 k-mesh for the density of states): 28 s on 16 vCPUs (AMD EPYC)."]}}